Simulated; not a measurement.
{"formula": "La2Pd3CuGe4", "space_group": "P-4m2", "property": "optical response and colour of a metal", "method": {"name": "r²SCAN", "program": "dft", "known_error": "In our tests on 21 metals, its reflectance near 633 nm missed the measured one by 4 percentage points in the median, but by 19 to 28 in copper, TiN and AuAl₂, and in an earlier test by 38 in VN."}, "notes": ["The spectrum is that of independent particles, without local fields or spin–orbit coupling. The free electrons' damping isn't calculated, but taken as 0.1 eV. The transitions between bands are smeared by 0.1 eV, and their lifetimes, which would smooth peaks and dips, are left out.", "A reflectance is a flat surface's at normal incidence, and the colour is that of its mirror reflection in daylight. They and ε are means over polarisations. The film is free-standing and has that mean ε, and the sunlight is AM1.5G. The sphere is far smaller than the wavelength, and a value for a range is a mean over photon energy.", "r²SCAN misplaces the f levels of La, so the transitions from or to them are unreliable.", "The lowest plasmon is taken as the first energy at which ε₁ rises through zero with an ε₂ under 2, or under 5 if that zero is sharp. The strongest peak of energy loss can lie far higher. Over 8 eV ε₁ often grazes zero, so the plasmon can be many eV wide, and another zero could have counted. Its energy hasn't been tested against measurement."], "values": {"unscreened_plasma_energy_of_free_electrons_eV": 4.82, "least_unscreened_plasma_energy_over_polarisations_eV": 3.66, "polarisation_of_plasmon_and_onset": "across c", "lowest_plasmon_eV": 13.33, "interband_onset_eV": null, "reflectance_percent": {"450 nm": 41, "550 nm": 48, "633 nm": 50, "650 nm": 51}, "permittivity_at_633_nm": {"ε1": -2.2, "ε2": 12}, "interband_ε2": {"0.5 eV": 52, "0.75 eV": 38, "1 eV": 24, "1.25 eV": 19, "1.5 eV": 16, "2 eV": 12, "3 eV": 8.2, "5 eV": 7.6}, "plasmonic_quality_−ε1/ε2_at_633_nm": 0.18, "colour_CIELAB": {"L*": 74, "a*": -1, "b*": 7, "C*": 7}, "sunlight_absorbed_by_an_opaque_piece_percent": 41, "daylight_through_a_10_nm_film_percent": 36, "width_of_hyperbolic_range_eV": 0.0, "absorption_of_a_small_sphere_in_water_um2_per_um3": {"400 to 700 nm": 23, "700 to 1350 nm": 7.0}, "mean_interband_ε2_from_800_to_2500_nm": 28}, "structure": {"cell": {"a": 4.354, "c": 10.137}, "sites": [["La", "2g", 0, 0.5, 0.248], ["Pd", "1a", 0, 0, 0], ["Pd", "2g", 0, 0.5, 0.6261], ["Cu", "1b", 0.5, 0.5, 0], ["Ge", "1c", 0.5, 0.5, 0.5], ["Ge", "1d", 0, 0, 0.5], ["Ge", "2g", 0, 0.5, 0.8735]], "relaxed_in": "r²SCAN", "starting_structure": "a calculated one from the Alexandria database"}, "ground_state": {"method": "r²SCAN", "program": "dft", "energy_above_hull_meV_per_atom": 16, "magnetic_order": "none"}, "notes_on_the_results": {"notes": ["The free electrons' plasma energy is 4.82 eV (5.3 across c and 3.7 along c). The plasmon is given for light polarised across c, where the crystal conducts best. That polarisation's ε₁ first rises through zero at 3.03 eV, but with an ε₂ of 8.0 that is too damped to count as a plasmon. The lowest zero that is sharp, or has little loss, is the plasmon at 13.33 eV.", "Up to 8 eV, the mean ε₂ of the transitions between bands has a local peak of 10 at 3.8 eV. For light polarised across c, the ε₂ of the transitions between bands is already over 1 at 0.3 eV, the lowest energy that is looked at, so no onset is given. A clear window, in which it stays under 1 just above the plasmon, is looked for only where the plasmon lies under 5 eV.", "The absorption of a small sphere of it in water has no strong, clear peak between 0.5 and 5 eV, but rises to 54 μm² per μm³ by 5 eV. The sphere's plasmon needs ε₁ near −3.5 and a small ε₂.", "From 2.16 eV to 3.03 eV, ε₁ is negative for one polarisation and positive for another, and that is the widest of several such stretches. But to count as hyperbolic it has to be larger in size than ε₂ in both, and no such range is 0.05 eV wide. Within that stretch it comes nearest at 2.59 eV, where ε is −2.5 + 10i across c and 2.1 + 8.7i along c."]}, "run_times": {"this_property": ["r²SCAN single point with independent-particle optics (10 atoms, 294 k-points, 147-point k-mesh for the optics, 173 bands, k·p interpolation between the k-points): 80 s on 4 vCPUs (AMD EPYC)."]}}